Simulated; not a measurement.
{"material": "amorphous Ge₂₂As₂₀Se₂₉Te₂₉", "family": "selector and phase-change alloys", "design": {"base": "Ge", "second": "Se", "second_percent": 29, "third": "Te", "third_percent": 29, "fourth": "As", "fourth_percent": 20}, "nominal_atomic_percent": {"As": 20.0, "Ge": 22.0, "Se": 29.0, "Te": 29.0}, "method": "A learned potential (a NEP) cooled 6 melts of about 100 atoms (starting temperature 1200 K) at 0.7 K/ps, under 0.3 GPa, and another, PET-MAD, annealed them. r²SCAN+rVV10 then relaxed each glass's atoms and volume at 0 K. The melts were cooled under a load, which was chosen to bring six trial glasses near their measured densities. So fast a quench leaves more disorder than a real glass has, and the composition may really crystallise or unmix. The cells were relaxed in r²SCAN+rVV10 at one k-point, without spin, first by VASP and then more tightly by our DFT code, which moved a cell's atoms by up to 0.30 Å. The density, the neighbours, the spectrum and HSE06's levels are our DFT code's, of the cells as it left them. The moduli, the formation energy and any dielectric constant are VASP's, of the cells as VASP had left them. A cell counts as relaxed if no force is over 0.15 eV/Å. A learned potential proposes how the ions follow a strain or a field, and directions in which it slides are pinned. That can leave one cell's modulus a fifth too high. The moduli are Voigt's averages, an upper bound. Neighbours are counted within 0.4 Å of the sum of their covalent radii but not across four-membered rings, and their means are over the atoms. The mean bond length averages each kind of bond's median. The formation energy is from the elements' crystals and molecules, whose runs had their own cutoff and k-meshes, with no correction. The electrons' responses are plain r²SCAN's. The spectrum is our DFT code's, of independent electrons on a 2×2×2 mesh, with the empty bands raised by HSE06's shift. Tauc's line is fitted where α is 100,000 to 400,000 per cm. The index is at 1550 nm, from that spectrum alone. The index leaves out the defects' absorption, below the Tauc gap or under 0.25 eV in r²SCAN. From that cut up to the foot of the range of Tauc's fit, or to 0.2 eV above the cut if that is higher, ε₂ is capped by a curve of Tauc's form, (1 − cut/E)², which is scaled to meet the spectrum there, so that ε₂ falls to zero with no step. That shape is a choice. The index's standard error holds the cut and the cap still. A nearly gapless cell's index can be a fifth from the others'. The gap between a cell's HSE06 levels is left out where its gap at Γ in r²SCAN+rVV10 is under 0.25 eV, as such a cell may have a lower state with spin. In plain r²SCAN the mean gap of the cells whose HSE06 gaps are given is 0.70 eV at Γ, but 0.62 eV on the spectrum's mesh, so a gap at Γ can overstate a cell's band gap.", "check_against_measurements": {"summary": "Against measurements on chalcogenide films and glasses, this method's mean error, and its root-mean-square error in a change, were: density 3% low and 4% (32 cases, and 1 with no value); Young's modulus 14% low and 20% (32 cases); index 7% high and 11% (18 cases); dielectric constant κ 4% high and 24% (8 cases, and 2 with no value); Tauc gap 22% low and 29% (27 cases). Over amorphous materials of all sorts, they were 1% high and 2% for 50 bond lengths, and 1% high and 13% for 53 coordination numbers. Between like materials the Tauc gap did no better than predicting no change. There were too few cases to judge dielectric constant κ. No formation energy or thermal conductivity was compared. The check didn't have the cap on the spectrum, or our DFT code's relaxation, spectra and levels, so the errors with those are untested.", "properties": {"density": {"bar": "met", "least_change_taken_as_resolved": "10%"}, "Young's modulus": {"bar": "missed, with an error in a change of 20%, against a bar of 13% and 44% for predicting no change", "least_change_taken_as_resolved": "22%"}, "refractive index": {"bar": "missed, with an error in a change of 11%, against a bar of 3.5% and 22% for predicting no change", "least_change_taken_as_resolved": "13%"}, "mean bond length": {"bar": "missed, with an error in a change of 2.7% among films, against a bar of 2% and 22% for predicting no change", "least_change_taken_as_resolved": "4%"}, "mean coordination number": {"bar": "missed, with an error in a change of 13% (15% among films), against a bar of 10% and 69% for predicting no change", "least_change_taken_as_resolved": "17%"}}, "failed": {"Tauc gap, between like materials": "an error in a change of 29%, against a bar of 9% and 24% for predicting no change"}}, "density_g_per_cm3": {"mean": 4.83, "standard_error": 0.027, "cells": 6}, "youngs_modulus_gpa": null, "refractive_index": {"mean": 3.285, "standard_error": 0.024, "cells": 6}, "static_dielectric_constant": {"mean": 13.827, "standard_error": 0.321, "cells": 3}, "tauc_gap_ev": {"mean": 0.943, "standard_error": 0.048, "cells": 6}, "mean_coordination": {"mean": 2.637, "standard_error": 0.006, "cells": 6}, "mean_bond_length_angstrom": {"mean": 2.513, "standard_error": 0.003, "cells": 6}, "formation_energy_ev_per_atom": {"mean": -0.028, "standard_error": 0.003, "cells": 6}, "reuss_lower_bound_on_youngs_modulus_gpa": null, "neighbours": {"As": {"As": {"number": 0.833, "median_distance_angstrom": 2.493}, "Ge": {"number": 0.467, "median_distance_angstrom": 2.486}, "Se": {"number": 0.733, "median_distance_angstrom": 2.413}, "Te": {"number": 0.958, "median_distance_angstrom": 2.636}}, "Ge": {"As": {"number": 0.424, "median_distance_angstrom": 2.486}, "Ge": {"number": 0.106, "median_distance_angstrom": 2.537}, "Se": {"number": 1.939, "median_distance_angstrom": 2.393}, "Te": {"number": 1.356, "median_distance_angstrom": 2.62}}, "Se": {"As": {"number": 0.506, "median_distance_angstrom": 2.413}, "Ge": {"number": 1.471, "median_distance_angstrom": 2.393}, "Te": {"number": 0.057, "median_distance_angstrom": 2.577}}, "Te": {"As": {"number": 0.661, "median_distance_angstrom": 2.636}, "Ge": {"number": 1.029, "median_distance_angstrom": 2.62}, "Se": {"number": 0.057, "median_distance_angstrom": 2.577}, "Te": {"number": 0.345, "median_distance_angstrom": 2.787}}}, "spectrum": {"note": "Near and below the gap it includes the defect states that so fast a quench leaves. There one cell's transition can dominate, and so coarse a mesh can exaggerate it. Points that those lowest transitions dominate are left out.", "photon_energy_ev": [0.9, 1.4, 1.9, 2.4, 2.9, 3.4, 3.9], "epsilon_2": [0.703, 2.835, 5.791, 8.038, 9.578, 10.07, 9.964]}, "each_cells_hse06_gap_between_levels_at_gamma_ev": [1.031, 1.109, 1.085, null, 1.053, 0.854], "hse06_shift_of_the_spectrum_ev": 0.388, "each_cells_refractive_index": [3.237, 3.236, 3.245, 3.351, 3.271, 3.364], "notes_on_the_results": {"why_null": "Values of youngs_modulus_gpa and reuss_lower_bound_on_youngs_modulus_gpa that aren't known to be sound are left out.", "remarks": ["Cell 4 gave no response to a field. As VASP had left it, its gap in r²SCAN is under 0.25 eV, which is too narrow for a finite field.", "HSE06's highest filled and lowest empty levels at Γ may be a defect's.", "HSE06's shift is how much further apart it puts the six levels on each side of the gap, on average, than r²SCAN does.", "Tauc's line is fitted to the cells' mean r²SCAN spectrum of independent electrons, raised by HSE06's shift, where α is 100,000 to 400,000 cm⁻¹.", "The cells that have a spectrum have a mean density of 4.830 g/cm³.", "The index depends on the place and the shape of its cut. With a linear ramp from 0.2 eV below the cut to 0.2 eV above it, in place of the cap, it would be 3.329."]}, "run_times": ["melt and quench on a learned NEP in LAMMPS, and an anneal on PET-MAD-S 1.6, 6 runs (100 atoms): 904 to 1,008 s each on 4 vCPUs (AMD EPYC).", "r²SCAN+rVV10 relaxation in our DFT code, 6 runs (100 atoms): 90 to 167 s each on 8 vCPUs (AMD EPYC, Intel Xeon).", "r²SCAN optical spectrum and HSE06 levels in our DFT code, 6 runs (100 atoms): 137 to 369 s each on 16 vCPUs (AMD EPYC, Intel Xeon)."]}